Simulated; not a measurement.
{"formula": "C4H8Cd3N6O10S2", "space_group": "P2_1/c", "property": "relaxed structure and formation energy", "method": {"name": "r²SCAN+rVV10", "program": "dft", "known_error": "On molecular and organic crystals with hydrogen in our tests, none with a Hubbard U, it put 14 formation energies 0.1 eV per atom below their measured enthalpies, and made volumes 5% too small, on average. Its competing phases and elements may have used any of our builds. Put on one zero, their energies agreed within 0.13 meV per atom in nine of ten, but about one magnetic run in fifty ended in another state."}, "notes": ["The hull is built from a list of measured and predicted phases of these elements, in the same method. Most of those were relaxed by a learned potential and then loosely by DFT, which in a few left the potential's cell as it was.", "The formation energy leaves out zero-point energy, which matters with so much hydrogen.", "An organic compound can lie far above the hull and still keep, since its bonds change only over high barriers.", "The groups are judged by their atoms' distances, and leave out bonds to metals.", "A label such as Cd1 counts that element's sites, in the structure's order.", "The formation energy is relative to hcp Cd, graphite, O₂ molecules, N₂ molecules, H₂ molecules and orthorhombic S₈.", "Our list of phases has no other structure of this formula, so none was compared.", "The gap in r²SCAN+rVV10 is typically 20 to 30% too narrow, by our tests."], "values": {"formation_energy_eV_per_atom": -0.781, "energy_above_hull_meV_per_atom": 163, "cohesive_energy_eV_per_atom": 4.32, "band_gap_eV": 4.89, "gap_is_direct": false, "least_direct_gap_eV": 4.94, "density_g_per_cm3": 3.11, "volume_Å3_per_atom": 11.37, "magnetic_order": "none", "covalent_groups_of_non_metals_per_formula_unit": {"C2H2N3": 2, "H2O": 2, "SO4": 2}, "dimensions_of_bonding": 3, "is_polar": false, "nearest_neighbours_Å": {"O–H": 0.98, "C–H": 1.08, "C–N": 1.32, "O–S": 1.46, "Cd–N": 2.19}, "neighbours": {"Cd1": "2 N at 2.26 Å and 4 O (2 at 2.31 and 2 at 2.34 Å) [CdN₂O₄ octahedron]", "Cd2": "2 N at 2.19 Å and 4 O at 2.24 to 2.65 Å", "C1 and C2": "1 H at 1.08 Å and 2 N at 1.32 to 1.34 Å (N–C–N 111 to 112°)", "O1": "2 H at 0.98 Å (105° apart) and 1 Cd at 2.34 Å", "O2": "1 S at 1.49 Å and 2 Cd at 2.31 and 2.65 Å", "O3": "1 S at 1.48 Å and 1 Cd at 2.37 Å (S–O–Cd 130°)", "O4": "1 S at 1.46 Å", "O5": "1 S at 1.51 Å and 2 Cd at 2.24 and 2.42 Å", "N1 and N3": "1 C at 1.32 Å, 1 N at 1.37 Å (C–N–N 106 to 107°) and 1 Cd at 2.19 to 2.26 Å", "N2": "2 C at 1.34 Å (104° apart) and 1 Cd at 2.19 Å", "H1 and H4": "1 C at 1.08 Å", "H2 and H3": "1 O at 0.98 Å, facing 1 O at 1.77 to 1.91 Å (O–H···O 158 to 178°)", "S": "4 O at 1.46 to 1.51 Å"}, "shortest_distances_of_other_pairs_Å": {"Cd–Cd": 3.85}, "lowest_mixture_of_other_formulas": [{"formula": "(NH4)2SO4", "space_group": "Pna2_1", "share_of_atoms": 0.273, "formation_energy_eV_per_atom": -0.92, "structure_is_from": "the Materials Project"}, {"formula": "C3H3O3N3", "space_group": "C2/c", "share_of_atoms": 0.267, "formation_energy_eV_per_atom": -0.711, "structure_is_from": "the Materials Project"}, {"formula": "CdCO3", "space_group": "R-3c", "share_of_atoms": 0.242, "formation_energy_eV_per_atom": -1.547, "structure_is_from": "the Materials Project"}, {"formula": "CdS", "space_group": "P6_3mc", "share_of_atoms": 0.085, "formation_energy_eV_per_atom": -0.786, "structure_is_from": "the Materials Project"}, {"formula": "N2", "space_group": "P4_2/mnm", "share_of_atoms": 0.073, "formation_energy_eV_per_atom": -0.047, "structure_is_from": "the Materials Project"}, {"formula": "NH4HCO3", "space_group": "Pccn", "share_of_atoms": 0.061, "formation_energy_eV_per_atom": -0.965, "structure_is_from": "the Materials Project"}], "energy_above_that_mixture_meV_per_atom": 163}, "measured": ["Measured at an unlisted temperature: a = 9.813 Å, b = 6.407 Å, c = 12.964 Å and β = 110.82° (Paul et al., Crystal Growth & Design, 2010; COD 4502011). The relaxed volume is 1.5% smaller. In the measured cell, the relaxed fractional coordinates put every atom but H within 0.13 Å of its measured place, and every H within 0.31 Å. A measured place of H is often rough, above all where it was found with X-rays, which hardly see H and put it too near the atom that it is bonded to.", "Measured: volume 11.54 Å³/atom (296 K, diffraction)."], "structure": {"cell": {"a": 9.725, "b": 6.344, "c": 12.956, "beta": 110.2}, "sites": [["Cd", "2a", 0, 0, 0], ["Cd", "4e", 0.3541, 0.2513, 0.6986], ["C", "4e", 0.1705, 0.2023, 0.8523], ["C", "4e", 0.3892, 0.2475, 0.9587], ["O", "4e", 0.0791, 0.693, 0.9371], ["O", "4e", 0.1615, 0.5597, 0.6758], ["O", "4e", 0.2505, 0.5891, 0.1572], ["O", "4e", 0.284, 0.7315, 0.339], ["O", "4e", 0.4189, 0.6196, 0.7298], ["N", "4e", 0.1686, 0.1826, 0.953], ["N", "4e", 0.3058, 0.2435, 0.8519], ["N", "4e", 0.31, 0.2113, 0.0219], ["H", "4e", 0.0749, 0.1841, 0.7793], ["H", "4e", 0.1327, 0.6202, 1.0055], ["H", "4e", 0.1513, 0.7169, 0.9008], ["H", "4e", 0.5062, 0.2257, 0.4909], ["S", "4e", 0.2766, 0.7198, 0.7272]], "relaxed_in": "r²SCAN+rVV10", "before_relaxation": {"source": "a measured one from the Crystallography Open Database", "space_group": "P2_1/c", "cell": {"a": 9.813, "b": 6.407, "c": 12.964, "beta": 110.82}, "sites": [["Cd", "2a", 0, 0, 0], ["Cd", "4e", 0.3555, 0.2417, 0.7033], ["C", "4e", 0.1727, 0.1914, 0.8556], ["C", "4e", 0.3864, 0.2497, 0.9631], ["O", "4e", 0.0722, 0.6943, 0.9345], ["O", "4e", 0.1659, 0.5548, 0.6742], ["O", "4e", 0.2595, 0.6011, 0.162], ["O", "4e", 0.2802, 0.7443, 0.3388], ["O", "4e", 0.4208, 0.6092, 0.7384], ["N", "4e", 0.1672, 0.179, 0.9545], ["N", "4e", 0.306, 0.2344, 0.8554], ["N", "4e", 0.3073, 0.2172, 0.0259], ["H", "4e", 0.0919, 0.1721, 0.7916], ["H", "4e", 0.113, 0.642, 0.985], ["H", "4e", 0.141, 0.717, 0.903], ["H", "4e", 0.4857, 0.2206, 0.4904], ["S", "4e", 0.2795, 0.7103, 0.7302]]}}, "notes_on_the_results": {"notes": ["DFT reaches this structure both by itself and after a learned potential has taken the relaxation's first steps. No distortion of lower symmetry was looked for, except any that an order of spins or orbitals brings, so the crystal may be unstable against one.", "Through its 4 O and 2 N, Cd1 shares corners with 2 Cd (Cd–O–Cd 102°) and 2 S. Through its 4 O and 2 N, Cd2 shares an edge with 1 S, and corners with 3 Cd (Cd–O–Cd 102 to 126°) and 2 S. Through its 4 O, S shares an edge with 1 Cd, and corners with 3 Cd. That count leaves out C.", "The relaxed crystal is itself among the listed phases, and the Materials Project or the COD lists a sample in its space group.", "No moments survive from a start with parallel spins.", "The band gap is indirect, from the zone-boundary point k = (0.5, 0.5, −0.5) to Γ. The least direct gap lies at Γ. Here k is in the reciprocal axes of the conventional cell."]}, "run_times": {"relaxation_and_ground_state": ["The learned potential PET-MAD, first guess at the structure, which DFT may not use (66 atoms): 17 s on 4 vCPUs (Intel Xeon).", "r²SCAN+rVV10 single point, 3 runs (66 atoms): from 17 s (12 k-points, spin-polarised) to 20 s (50 k-points) on 16 vCPUs (AMD EPYC), summing to 55 s.", "r²SCAN+rVV10 relaxation, 2 runs (66 atoms, 12 k-points, 10 steps): 31 to 34 s each on 16 vCPUs (AMD EPYC).", "r²SCAN+rVV10 single point with band energies, 2 runs (66 atoms, 12 k-points): 21 s (bands at 25 k-points) and 32 s (bands at 45 k-points) on 16 vCPUs (AMD EPYC).", "Together these used 47 vCPU-minutes."]}}